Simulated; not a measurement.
{"title": "On Ir(111) with an adatom, one Ir atom takes 2 Cl and then 2 PMe₃", "sort": "ligands on a metal's adatom", "process": "A model of a step in thermal atomic layer etching. Materials and reagents are varied systematically, so this pair needn't be a known or workable etch.", "surface": "Ir(111) with an adatom. The reacting atom is the added Ir. It starts with 3 Ir as neighbours.", "notation": "Each energy is that of its equation's right side less the left, so it's negative where energy is released. What isn't in square brackets is a gas. PMe₃ is trimethylphosphine.", "series": [{"series": "On metals with an adatom, a metal atom takes 2 Cl and then 2 PMe₃", "what_changes": "the surface", "here": "Ir(111) with an adatom"}, {"series": "On a face-centred cubic metal's (111) face with an adatom, a metal atom takes 2 Cl and then 2 PMe₃", "what_changes": "the metal", "here": "Ir"}, {"series": "On Ir(111) with an adatom, one Ir atom takes 2 Cl and then one PMe₃ after another", "what_changes": "their number", "here": 2}], "method": {"slab": "The slab was cut from the crystal at r²SCAN+rVV10's lattice, with 3 atomic layers, of which the lowest is held at the bulk's places. One further atom sits where the crystal would go on. For this record DFT relaxed all but the 25 held atoms of the slab's 76 (Ir₇₆), in a periodic cell of 13.55 by 13.55 Å at 60° (1.59 nm²) that is 25 Å high.", "dft": "Plane-wave PAW DFT in our DFT code, with a cutoff of 570 eV (around which the plane waves fade out), a 3×3 mesh of k-points centred on Γ, Gaussian smearing of 0.1 eV and a dipole correction. Each gas is one molecule in a box, at the same cutoff. Structures were converged on r²SCAN+rVV10's own forces, to 0.03 eV/Å unless a doubt says otherwise, by our optimiser, in which a learned potential only chooses the next point. Each energy is then a single point with a search for lower electronic states, magnetic ones included. The values in rev-vdW-DF2 and RPBE are such single points on r²SCAN+rVV10's structures, and not those methods' own minima or saddles. RPBE has no dispersion term, so can put a state that dispersion binds, as it does a large adsorbed molecule, far too high.", "search": "Each changed surface was searched with the potential PET-MAD-S 1.6, learned from r²SCAN without spin, with D3(BJ) added, in 144 relaxations from random starts, short hot dynamics and ligands placed anew. The lowest forms were then annealed and ranked again by a second learned potential, for further starts. Only forms in which every ligand is whole and bonded to the reacting atom, and no other metal atom has moved by over 1.6 Å, were counted. Each ligand also had to be no more than 0.3 Å further from the adatom than from the terrace. Molecules' shapes and spins were searched with the learned potential OrbMol-v2. DFT relaxed the lowest one or few of each, and its own lowest is given. A lower form may exist.", "crystal": "The bulk crystal is Ir in the space group Fm-3m, relaxed in r²SCAN+rVV10, with a 21×21×21 mesh of k-points."}, "known_errors": ["This sort of step hasn't been checked against measurements on surfaces.", "A search with twice the effort and another seed led DFT to a form of one of the changed surfaces over 0.1 eV lower in 11 of 46 repeated cases (by up to 1.33 eV). Those repeats were made without any deeper search. On halides, slabs with 1.5 to 2.1 times the atoms changed 12 cases' energies by 0.076 eV on average (2.1% of their mean size), and by at most 0.22. VASP, on the same structures and where it found the same total moments, changed 26 cases' energies by 0.035 eV on average (1.3% of their mean size), and by at most 0.18. A finer k-mesh changed 24 cases' energies by 0.007 eV on average (0.2% of their mean size), and by at most 0.08.", "Molecules and crystals passed our check of the changes between like cases, against measured or tabulated enthalpies, which include the vibrations that these energies lack. r²SCAN+rVV10's mean errors, with their shares of the enthalpies' mean size, were 0.17 eV (5%) for 19 sublimations of halides, 0.10 eV (9%) for 13 gaseous dimers and adducts, 0.31 eV (33%) for 9 gas reactions that each exchange two to four F for Cl (half of it from InF₃ alone) and 0.33 eV (35%) for 4 reactions that form gaseous acetylacetonates. In the first two groups its values mostly lie above the enthalpies. On r²SCAN+rVV10's structures the four shares were 4, 8, 50 and 52% in HSE06-D3(BJ); 11, 10, 39 and 46% in rev-vdW-DF2; 43, 42, 41 and 53% in RPBE; 4, 5, 35 and 24% in ωB97M-V.", "Energies are electronic ones, extrapolated to no smearing, with no zero-point, thermal or entropy terms and no spin–orbit coupling. They hold for this slab and coverage, and the slab's size wasn't varied for this case.", "These are differences between minima. No barrier was calculated, nor any decomposition of the ligands, and each gas is the one written molecule, though some would condense or form larger ones."], "values": [{"quantity": "energy to take up the last ligand", "definition": "[the surface with 2 Cl and 1 PMe₃ on its Ir atom] + PMe₃ → [the surface with 2 Cl and 2 PMe₃ on its Ir atom]", "eV": {"r²SCAN+rVV10": -2.33, "rev-vdW-DF2": -2.03, "RPBE": -0.87}, "agreement": "The 2 methods with dispersion agree on the sign, and span 0.30 eV, or 13% of r²SCAN+rVV10's value. RPBE, without dispersion, has the same sign as r²SCAN+rVV10."}, {"quantity": "energy for the atom to leave with its ligands", "definition": "[the surface with 2 Cl and 2 PMe₃ on its Ir atom] → [the surface without its Ir atom] + IrCl₂(PMe₃)₂", "eV": {"r²SCAN+rVV10": 4.51, "rev-vdW-DF2": 4.07, "RPBE": 1.42}, "agreement": "The 2 methods with dispersion agree on the sign, and span 0.44 eV, or 10% of r²SCAN+rVV10's value. RPBE, without dispersion, has the same sign as r²SCAN+rVV10."}, {"quantity": "energy of the whole removal from this site", "definition": "[the starting surface] + 2 HCl + 2 PMe₃ → [the surface without its Ir atom] + IrCl₂(PMe₃)₂ + H₂", "eV": {"r²SCAN+rVV10": -3.46, "rev-vdW-DF2": -2.96, "RPBE": -2.51}, "agreement": "The 2 methods with dispersion agree on the sign, and span 0.50 eV, or 14% of r²SCAN+rVV10's value. RPBE, without dispersion, has the same sign as r²SCAN+rVV10."}, {"quantity": "energy of the whole removal from the bulk crystal", "definition": "[one Ir atom's share of the bulk crystal] + 2 HCl + 2 PMe₃ → IrCl₂(PMe₃)₂ + H₂", "eV": {"r²SCAN+rVV10": -1.33, "rev-vdW-DF2": -0.97, "RPBE": -0.72}, "agreement": "The 2 methods with dispersion agree on the sign, and span 0.36 eV, or 27% of r²SCAN+rVV10's value. RPBE, without dispersion, has the same sign as r²SCAN+rVV10."}], "notes": ["In the search for the surface with 2 Cl and 1 PMe₃ on its Ir atom, the learned potential met a form 0.74 eV below its own lowest, in which a ligand was no longer bonded to the reacting atom, and which DFT didn't calculate. That form was passed over, so the state may be metastable.", "In the search for the surface with 2 Cl and 2 PMe₃ on its Ir atom, the learned potential met a form 0.62 eV below its own lowest, in which a ligand was no longer bonded to the reacting atom, and which DFT didn't calculate. That form was passed over, so the state may be metastable.", "In rev-vdW-DF2 the atoms' moments differ much from r²SCAN+rVV10's in the starting surface.", "In RPBE the atoms' moments differ much from r²SCAN+rVV10's in the starting surface."], "states": {"about": "All of these are r²SCAN+rVV10's, unless a key names another method. An atom's number is its place in the cell, and a bonded neighbour is any atom within about 1.3 times the sum of the covalent radii. Atoms' moments are Hirshfeld's. Where a molecule has no bound empty level, its LUMO is a state of its box. A d band's centre is taken from 10 eV below the Fermi level to 5 eV above. The dipole is the whole cell's, and is positive where its positive end is on top. Numbers differ from state to state. Positions are those of the reacting atom, its ligands and their bonded neighbours, or of the atoms around a vacancy, with the vacuum along +z.", "each": [{"state": "the starting surface", "formula": "Ir₇₆", "bonded_neighbours_Å": {"Ir76": "Ir64 2.47, Ir63 2.47, Ir68 2.47"}, "bonds_that_tie_it_to_the_surface_Å": {"Ir76": [2.47, 2.47, 2.47]}, "bader_charges_e": {"Ir76": -0.07}, "moments_muB": {"cell": 1.5, "Ir76": 0.87}, "work_function_eV": 5.13, "d_band_centres_from_the_fermi_level_eV": {"Ir76": -1.83}, "dipole_e_Å": 0.3, "positions_Å": "Ir63 8.08 4.66 10.39; Ir64 10.90 4.66 10.39; Ir68 9.49 7.10 10.39; Ir76 9.49 5.48 12.26"}, {"state": "the surface with 2 Cl and 1 PMe₃ on its Ir atom", "formula": "Ir₇₆PC₃H₉Cl₂", "other_starts_relaxed_by_dft_lie_higher_by_eV": [0.04, 0.08], "bonded_neighbours_Å": {"Ir76": "P79 2.26, Ir67 2.48, Ir63 2.48, Ir68 2.56, Cl78 2.61, Cl77 2.61"}, "bonds_that_tie_it_to_the_surface_Å": {"Ir76": [2.48, 2.48, 2.56]}, "ligands'_bonds_to_metal_atoms_Å": ["Cl: Cl77–Ir64 2.44, Cl77–Ir76 2.61", "Cl: Cl78–Ir72 2.44, Cl78–Ir76 2.61", "PMe₃: P79–Ir76 2.26"], "rise_from_its_starting_place_Å": -0.08, "bader_charges_e": {"Ir76": 0.14, "Cl77": -0.45, "Cl78": -0.45, "P79": 1.98, "sum over the ligands": -0.45}, "work_function_eV": 4.53, "d_band_centres_from_the_fermi_level_eV": {"Ir76": -2.13}, "dipole_e_Å": 0.83}, {"state": "the surface with 2 Cl and 2 PMe₃ on its Ir atom", "formula": "Ir₇₆P₂C₆H₁₈Cl₂", "other_starts_relaxed_by_dft_lie_higher_by_eV": [0.03, 0.49], "bonded_neighbours_Å": {"Ir76": "P78 2.30, P92 2.30, Cl91 2.35, Cl77 2.35, Ir68 2.75, Ir63 2.75"}, "bonds_that_tie_it_to_the_surface_Å": {"Ir76": [2.75, 2.75]}, "ligands'_bonds_to_metal_atoms_Å": ["Cl: Cl77–Ir64 2.37, Cl77–Ir76 2.35", "PMe₃: P78–Ir76 2.30", "Cl: Cl91–Ir67 2.36, Cl91–Ir76 2.35", "PMe₃: P92–Ir76 2.30"], "rise_from_its_starting_place_Å": 0.54, "bader_charges_e": {"Ir76": 0.24, "Cl77": -0.41, "P78": 1.94, "Cl91": -0.41, "P92": 1.94, "sum over the ligands": -0.1}, "work_function_eV": 3.81, "d_band_centres_from_the_fermi_level_eV": {"Ir76": -2.26}, "dipole_e_Å": 1.46, "positions_Å": "Ir63 8.13 4.69 10.40; Ir64 10.87 4.68 10.35; Ir67 6.75 7.06 10.36; Ir68 9.49 7.05 10.40; Ir76 8.82 5.87 12.79; Cl77 10.85 4.69 12.72; P78 9.75 7.47 14.14; C79 9.05 9.14 13.95; C80 9.69 7.29 15.96; C81 11.54 7.74 13.91; H82 9.63 9.85 14.56; H83 8.01 9.15 14.27; H84 9.10 9.45 12.91; H85 10.19 8.14 16.42; H86 10.20 6.38 16.27; H87 8.66 7.26 16.30; H88 11.74 7.98 12.86; H89 12.09 6.83 14.16; H90 11.87 8.56 14.54; Cl91 6.79 7.04 12.72; P92 7.89 4.26 14.14; C93 8.57 2.59 13.93; C94 6.10 4.02 13.93; C95 7.98 4.43 15.96; H96 8.49 2.29 12.89; H97 8.00 1.88 14.55; H98 9.62 2.57 14.22; H99 5.76 3.18 14.56; H100 5.88 3.79 12.89; H101 5.56 4.92 14.21; H102 7.48 5.34 16.29; H103 7.49 3.57 16.43; H104 9.02 4.46 16.29"}, {"state": "PMe₃", "formula": "PC₃H₉", "bader_charges_e": {"P1": 1.6}}, {"state": "the surface without its Ir atom", "formula": "Ir₇₅", "work_function_eV": 5.44, "dipole_e_Å": 0.0}, {"state": "IrCl₂(PMe₃)₂", "formula": "IrP₂C₆H₁₈Cl₂", "bonded_neighbours_Å": {"Ir1": "Cl3 2.29, Cl2 2.29, P4 2.30, P17 2.30"}, "bader_charges_e": {"Ir1": 0.38, "Cl2": -0.53, "Cl3": -0.53, "P4": 1.92, "P17": 1.92}, "moments_muB": {"molecule": 1.0, "Ir1": 0.78, "Cl2": 0.12, "Cl3": 0.12}, "homo_lumo_gap_eV": {"r²SCAN+rVV10": 1.34}, "positions_Å": "Ir1 10.50 10.00 9.00; Cl2 11.43 11.69 10.23; Cl3 9.57 8.31 7.77; P4 12.23 8.66 9.72; C5 12.26 6.93 9.14; C6 12.33 8.49 11.53; C7 13.88 9.28 9.27; H8 11.35 6.43 9.45; H9 13.13 6.41 9.55; H10 12.30 6.92 8.05; H11 13.21 7.90 11.82; H12 11.43 8.00 11.90; H13 12.40 9.48 11.97; H14 13.98 10.29 9.66; H15 14.66 8.65 9.68; H16 13.97 9.31 8.18; P17 8.77 11.34 8.28; C18 8.67 11.50 6.48; C19 7.12 10.73 8.74; C20 8.74 13.07 8.86; H21 8.59 10.51 6.04; H22 9.57 11.97 6.10; H23 7.80 12.10 6.18; H24 6.33 11.36 8.32; H25 7.01 9.71 8.36; H26 7.03 10.70 9.82; H27 8.70 13.09 9.94; H28 7.88 13.59 8.44; H29 9.66 13.57 8.55"}, {"state": "HCl", "formula": "HCl", "bonded_neighbours_Å": {"H1": "Cl2 1.28"}, "bader_charges_e": {"H1": 0.29, "Cl2": -0.29}}, {"state": "H₂", "formula": "H₂", "bonded_neighbours_Å": {"H1": "H2 0.74"}, "bader_charges_e": {"H1": 0.0, "H2": 0.0}}]}, "run_times": ["r²SCAN+rVV10 relaxation in our DFT code, with the learned potential PET-MAD choosing the steps, 7 runs (76 to 104 atoms): 587 to 2,022 s each on 32 vCPUs (AMD EPYC, Intel Xeon).", "r²SCAN+rVV10 single point in our DFT code, with a search for lower electronic states, 7 runs (76 to 104 atoms): 731 to 1,271 s each on 32 vCPUs (AMD EPYC, Intel Xeon).", "rev-vdW-DF2 single point in our DFT code, with a search for lower electronic states, 2 runs (76 to 91 atoms): 478 to 1,681 s each on 32 vCPUs (AMD EPYC, Intel Xeon).", "RPBE single point in our DFT code, with a search for lower electronic states (76 atoms): 606 s on 32 vCPUs (Intel Xeon).", "search for low forms with the learned potential PET-MAD and D3(BJ), 5 runs (75 to 104 atoms): 752 to 2,311 s each on 16 vCPUs (AMD EPYC, Intel Xeon).", "anneals by molecular dynamics, and relaxations with a learned potential, and not DFT, 3 runs (75 to 104 atoms): 46 to 111 s each on one shared H100.", "a run of our DFT code that needed more memory (91 atoms): 1,591 s on 16 vCPUs (Intel Xeon).", "RPBE single point in our DFT code, with a search for lower electronic states, 3 runs (75 to 104 atoms): 576 to 842 s each on 16 vCPUs (AMD EPYC).", "rev-vdW-DF2 single point in our DFT code, with a search for lower electronic states, 2 runs (75 to 104 atoms): 802 to 923 s each on 16 vCPUs (AMD EPYC).", "search for a molecule's low forms with the learned potential OrbMol-v2, 4 runs (2 to 29 atoms): 9 to 114 s each on 8 vCPUs (AMD EPYC, Intel Xeon).", "r²SCAN+rVV10 relaxation of a molecule in our DFT code, with the learned potential OrbMol-v2 choosing the steps, 4 runs (2 to 29 atoms): 10 to 273 s each on 16 vCPUs (AMD EPYC).", "r²SCAN+rVV10 single point of a molecule in our DFT code, with a search for lower electronic states, 3 runs (2 to 13 atoms): 37 to 38 s each on 8 vCPUs (AMD EPYC).", "rev-vdW-DF2 single point of a molecule in our DFT code, with a search for lower electronic states, 3 runs (2 to 13 atoms): 16 to 22 s each on 8 vCPUs (AMD EPYC).", "RPBE single point of a molecule in our DFT code, with a search for lower electronic states, 3 runs (2 to 13 atoms): 8 to 13 s each on 8 vCPUs (AMD EPYC).", "r²SCAN+rVV10 relaxation in our DFT code, with the learned potential PET-MAD choosing the steps (75 atoms): 229 s on 16 vCPUs (AMD EPYC).", "r²SCAN+rVV10 single point in our DFT code, with a search for lower electronic states (75 atoms): 2,100 s on 16 vCPUs (AMD EPYC).", "r²SCAN+rVV10 single point of a molecule in our DFT code, with a search for lower electronic states (29 atoms): 167 s on 16 vCPUs (AMD EPYC).", "rev-vdW-DF2 single point of a molecule in our DFT code, with a search for lower electronic states (29 atoms): 106 s on 16 vCPUs (AMD EPYC).", "RPBE single point of a molecule in our DFT code, with a search for lower electronic states (29 atoms): 67 s on 16 vCPUs (AMD EPYC).", "r²SCAN+rVV10 single point of the bulk crystal in our DFT code, with a search for lower electronic states (1 atoms): 9 s on 16 vCPUs (AMD EPYC).", "rev-vdW-DF2 single point of the bulk crystal in our DFT code, with a search for lower electronic states (1 atoms): 8 s on 16 vCPUs (AMD EPYC).", "RPBE single point of the bulk crystal in our DFT code, with a search for lower electronic states (1 atoms): 6 s on 16 vCPUs (AMD EPYC)."]}